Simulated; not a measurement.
{"formula": "PtRuO4", "space_group": "Cmmm", "property": "optical response and colour of a metal", "method": {"name": "r²SCAN", "program": "dft", "known_error": "In our tests on 21 metals, its reflectance near 633 nm missed the measured one by 4 percentage points in the median, but by 19 to 28 in copper, TiN and AuAl₂, and in an earlier test by 38 in VN."}, "notes": ["The spectrum is that of independent particles, without local fields or spin–orbit coupling. The free electrons' damping isn't calculated, but taken as 0.1 eV. The transitions between bands are smeared by 0.1 eV, and their lifetimes, which would smooth peaks and dips, are left out.", "A reflectance is a flat surface's at normal incidence, and the colour is that of its mirror reflection in daylight. They and ε are means over polarisations. The film is free-standing and has that mean ε, and the sunlight is AM1.5G. The sphere is far smaller than the wavelength, and a value for a range is a mean over photon energy.", "These are the figures of the magnetic order that is given, and can change much with that order. The plasma energy and colour can be far off if the moments are false.", "The remaining notes are on the crystal's structure and ground state.", "The ground state's two gaps alone don't show whether spin–orbit coupling has inverted the bands.", "Without a U, r²SCAN can turn an insulating oxide or halide with moments into a metal.", "The magnetic orders were compared without spin–orbit coupling, which is strong on Ru, and can change which is lowest.", "r²SCAN can give a metal moments that are too large, or that the real one lacks, and can choose the wrong order."], "caution": "Some of these results are doubtful; see the notes after them.", "values": {"unscreened_plasma_energy_of_free_electrons_eV": null, "polarisation_of_plasmon_and_onset": "none, as they are those of the mean ε", "lowest_plasmon_eV": null, "interband_onset_eV": 0.39, "reflectance_percent": {"450 nm": 34, "550 nm": 34, "633 nm": 33, "650 nm": 33}, "permittivity_at_633_nm": {"ε1": 9.3, "ε2": 8.5}, "interband_ε2": {"0.5 eV": 3.4, "0.75 eV": 2.5, "1 eV": 9.6, "1.25 eV": 10, "1.5 eV": 11, "2 eV": 8.5, "3 eV": 8.5, "5 eV": 5.5}, "colour_CIELAB": {"L*": 65, "a*": -1, "b*": 0, "C*": 1}, "sunlight_absorbed_by_an_opaque_piece_percent": 63, "daylight_through_a_10_nm_film_percent": 42, "width_of_hyperbolic_range_eV": 0.0, "absorption_of_a_small_sphere_in_water_um2_per_um3": {"400 to 700 nm": 11, "700 to 1350 nm": 4.4}, "mean_interband_ε2_from_800_to_2500_nm": 7.6}, "structure": {"cell": {"a": 6.388, "b": 6.422, "c": 3.136}, "sites": [["Pt", "2a", 0, 0, 0], ["Ru", "2c", 0.5, 0, 0.5], ["O", "4g", 0.3114, 0, 0], ["O", "4j", 0, 0.1944, 0.5]], "relaxed_in": "r²SCAN", "starting_structure": "a calculated one from the Open Quantum Materials Database"}, "ground_state": {"method": "r²SCAN", "program": "dft", "energy_above_hull_meV_per_atom": 7, "magnetic_order": "antiferromagnetic"}, "notes_on_the_results": {"notes": ["In this method it is a semimetal, whose few free carriers depend on how the Fermi level is smeared. Their plasma energy comes out about 0.3 eV (0.3 along a, 0.2 along b and 0.3 along c), which is too rough to count as a value, and the plasmon gets none either.", "Up to 8 eV, the mean ε₂ of the transitions between bands has local peaks of 11 at 1.4 eV and 9.5 at 6.7 eV. It first reaches 1 at 0.39 eV.", "At 633 nm, by axis, ε is 12 + 15i along a, 10 + 5.9i along b and 5.8 + 4.9i along c. Depending on the polarisation, it reflects 43% along a, 32% along b and 25% along c, a contrast of 19 points by the unrounded values.", "Between 0.5 and 5 eV, a small sphere of it in water absorbs with its most prominent peak at 3.48 eV, where its cross-section for each volume is 30 μm² per μm³ and ε is −0.34 + 5.4i for the polarisation that absorbs most. The sphere's plasmon needs ε₁ near −3.5 and a small ε₂.", "From 3.04 eV to 3.51 eV, ε₁ is negative for one polarisation and positive for another, and that is the widest of several such stretches. But to count as hyperbolic it has to be larger in size than ε₂ in both, and no such range is 0.05 eV wide. Within that stretch it comes nearest at 3.40 eV, where ε is −0.76 + 6.5i along a, 5.3 + 10i along b and 6.9 + 5.9i along c.", "The remaining notes are on the crystal's structure and ground state.", "The crystal's relaxation began in space group P2/m with 6 atoms in the primitive cell, and ended within 0.03 Å of the higher symmetry of space group Cmmm.", "The crystal lies 7 meV per atom above another structure of this formula, one from Alexandria in space group I4_1md."]}, "run_times": {"this_property": ["r²SCAN single point with independent-particle optics (12 atoms, 9×9×9 k-mesh, 122 bands, k·p interpolation between the k-points, spin-polarised): 52 s on 16 vCPUs (AMD EPYC)."]}}